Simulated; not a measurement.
{"formula": "MnRh6Sn", "space_group": "P4/mmm", "property": "plasma frequency and Fermi velocity", "method": {"name": "r²SCAN", "program": "The DFT code and BoltzTraP2 26.3.1", "known_error": "In our tests on 28 metals, its plasma frequencies missed the measured ones by 13% in the median and were mostly too high, most of all in the magnets Fe and FeSn, at 1.7 and 2.6 times the measured."}, "notes": ["BoltzTraP2 interpolated the bands from 7224 irreducible k-points. The sums over the Fermi surface are at 300 K, without spin–orbit coupling, averaged over magnetic domains. The plasma frequency is Drude's, unscreened. All electrons are taken to have one mean free path λ, which isn't calculated. Correlations that make electrons heavier are left out.", "These are the figures of the magnetic order that is given, and can change much with that order.", "The remaining notes are on the crystal's structure and ground state.", "r²SCAN can give a metal moments that are too large, or that the real one lacks, and can choose the wrong order."], "structure": {"cell": {"a": 3.872, "c": 7.674}, "sites": [["Mn", "1a", 0, 0, 0], ["Rh", "1c", 0.5, 0.5, 0], ["Rh", "1d", 0.5, 0.5, 0.5], ["Rh", "4i", 0, 0.5, 0.2394], ["Sn", "1b", 0, 0, 0.5]], "relaxed_in": "r²SCAN", "starting_structure": "a calculated one from the Alexandria database"}, "values": {"plasma_frequency_eV": 3.27, "rms_fermi_velocity_1e5_m_per_s": 2.64, "resistivity_times_mean_free_path_1e-16_ohm_m2": 13.9, "lowest_plasma_frequency_eV": 3.22, "highest_plasma_frequency_eV": 3.36, "resistivity_times_mean_free_path_along_best_axis_1e-16_ohm_m2": 12.7, "resistivity_times_mean_free_path_along_worst_axis_1e-16_ohm_m2": 14.6}, "ground_state": {"method": "r²SCAN", "program": "dft", "energy_above_hull_meV_per_atom": 65, "magnetic_order": "antiferromagnetic"}, "notes_on_the_results": {"notes": ["The plasma frequency is 3.22 eV in the ab plane and 3.36 along c, with a root mean square of 3.27. On their own k-mesh, these sums have 0.84 states per eV and atom at the Fermi level.", "The resistivity times λ is 14.6 × 10⁻¹⁶ Ω m² in the ab plane and 12.7 along c, with a harmonic mean of 13.9."]}, "run_times": {"this_property": ["r²SCAN single point with band energies, 42 runs (16 atoms, 400 k-points, spin-polarised): from 37 s (bands at 70 k-points) to 91 s (bands at 320 k-points) on 16 vCPUs (AMD EPYC), summing to 51 min.", "BoltzTraP2, band interpolation and Boltzmann transport, 5 runs (16 atoms, 28 bands): from 7 s (70 irreducible k-points) to 62 s (2,690 irreducible k-points) on 4 vCPUs (AMD EPYC), summing to 1.7 min.", "BoltzTraP2, band interpolation and Boltzmann transport (16 atoms, 28 bands, 7,224 irreducible k-points): 4.2 min on 32 vCPUs (AMD EPYC).", "Together these used 16 vCPU-hours."]}}